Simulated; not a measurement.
{"formula": "Ba(O2)3", "space_group": "C2/c", "property": "dielectric response", "method": {"name": "PBEsol perturbation theory, at 0 K, in its magnetic order", "program": "dft", "known_error": "In our tests of PBEsol on magnetic insulators, nearly all with a U, the electronic permittivity was typically 17% above the measured one (17 crystals, whose mean errors ran from 5 to 40%), and the static one typically 15% off, mostly too high, and at worst by about 43% (19, many measured at room temperature)."}, "notes": ["The indices and the reflectance, at normal incidence, hold well below the gap and above the vibrations, and the polarisability is by Clausius and Mossotti's relation. A single permittivity is a mean over directions, and the single index and the reflectance follow from the mean electronic permittivity. The principal indices are listed lowest first, and the birefringence is their spread.", "Tensors have x along a and y in the plane of a and b, and a Born tensor is that of the atom at its site's listed position, with a row for each direction of the field. An element's sites are numbered in the structure's order.", "The listed frequencies are harmonic, at Γ and transverse, with each degenerate set given once, and a negative one is imaginary. Stability away from Γ wasn't calculated.", "The remaining notes are on the crystal's structure and ground state.", "A crystal with this formula and space group has been made, but this one began from another, predicted structure, and needn't have the same arrangement of atoms.", "Where the moments lie on non-metals, the gap in r²SCAN can be far narrower than a hybrid functional's.", "r²SCAN can choose the wrong magnetic order, or give one to a crystal that really has none."], "caution": "Some of these results are doubtful; see the notes after them.", "values": {"static_permittivity": null, "electronic_permittivity": 6.37, "ionic_permittivity": null, "refractive_index": 2.52, "principal_refractive_indices": [2.102, 2.583, 2.831], "birefringence": 0.729, "reflectance_below_the_gap": 0.187, "electronic_polarisability_Å3_per_formula_unit": 19.0, "static_permittivity_tensor": null, "electronic_permittivity_tensor": [[6.61, 0, 0.37], [0, 8.01, 0], [0.37, 0, 4.48]], "born_charges_e": [{"site": "Ba", "mean": 2.62, "tensor": [[2.12, 0, -1.0], [0, 3.0, 0], [-0.8, 0, 2.73]]}, {"site": "O1", "mean": 0.63, "tensor": [[1.19, 1.74, -0.37], [1.14, 1.28, -0.14], [0.6, 1.02, -0.58]]}, {"site": "O2", "mean": -0.76, "tensor": [[-0.84, -0.22, 0.4], [-0.15, -0.64, 0.05], [0.4, 0.12, -0.8]]}, {"site": "O3", "mean": -1.18, "tensor": [[-1.41, -2.07, 0.47], [-1.21, -2.13, 0.46], [-0.6, -0.82, 0.02]]}], "infrared_active_frequencies_cm-1": [-27, 41, 62, 65, 73, 92, 97, 104, 106, 123, 138, 140, 197, 199, 253, 289, 1210, 1214], "permittivity_that_each_adds": null, "other_optical_frequencies_cm-1": [49, 51, 63, 65, 86, 86, 112, 113, 121, 147, 154, 168, 170, 182, 190, 328, 346, 1156, 1156, 1325, 1365], "highest_polar_longitudinal_frequency_cm-1": 1253}, "structure": {"cell": {"a": 6.618, "b": 11.213, "c": 6.761, "beta": 93.74}, "sites": [["Ba", "4e", 0, 0.1706, 0.25], ["O", "8f", 0.1763, 0.0403, 0.6212], ["O", "8f", 0.1713, 0.263, 0.9373], ["O", "8f", 0.2099, 0.3762, 0.4281]], "relaxed_in": "r²SCAN", "starting_structure": "a calculated one from the Alexandria database"}, "ground_state": {"method": "r²SCAN", "program": "dft", "energy_above_hull_meV_per_atom": 99, "magnetic_order": "antiferromagnetic", "kind_of_order_is_decided_in_this_method": false}, "notes_on_the_results": {"notes": ["For one entry of the Born tensor of the site O3, PBEsol, on its own structure, gives −2.07 e and HSE06 gives −5.07 e. So large a difference is rare in our runs, and either calculation's Born charges may be far off, as may any figure that rests on them.", "In r²SCAN the gap is under 0.3 eV, so the crystal was relaxed again in PBEsol. These results are for that crystal, and the structure that is given is the one from which it began. The new cell is 0.7% smaller, and its gap on the k-mesh is 0.31 eV.", "The least direct gap is only 0.34 eV in PBEsol, whose gaps are usually too narrow, so the electronic permittivity and the figures that grow with it may be too large. In our tests r²SCAN's ε∞ was 7% above measurement in GaAs, but 29% in Cu₂O, whose band edge has d states.", "The static permittivity is too unsure to count as a result. A polar vibration, at 27i cm⁻¹, is too near zero to tell whether the crystal would distort, since for such a vibration a real frequency under 29 cm⁻¹ can't be told from an imaginary one. From the electrons and the real vibrations alone, the static permittivity would be 25.9 along b, and from 6.81 to 8.97 in the plane of a and c, with a mean of 13.9. That leaves out a polar vibration that came out imaginary or at zero, so a real crystal's value may be far higher for a field along that vibration's dipole.", "The lowest optical vibration's kinetic energy is 82% O and 18% Ba, and the highest one's 100% O.", "By site, the lowest vibration's kinetic energy is 78% O1 and 18% Ba.", "With so narrow a gap the electronic permittivity can be far off.", "The structure's symmetry forbids piezoelectricity.", "The remaining notes are on the crystal's structure and ground state.", "Started from a learned potential's guess instead, DFT relaxes the crystal into another form, with space group C2/c and 16.90 Å³ per atom, which is 3 meV per atom lower.", "Another structure of this formula, one from the Materials Project in space group Pbca, lies 27 meV per atom below the crystal."]}, "run_times": {"this_property": ["PBEsol single point (14 atoms, 36 k-points, spin-polarised): 14 s on 4 vCPUs (AMD EPYC).", "PBEsol single point (14 atoms, 180 k-points, spin-polarised): 15 s on 16 vCPUs (AMD EPYC).", "PBEsol relaxation (14 atoms, 84 k-points, spin-polarised, 11 steps): 26 s on 16 vCPUs (AMD EPYC).", "PBEsol single point with band energies, 2 runs (14 atoms, 180 k-points, spin-polarised): 19 s (bands at 274 k-points) and 20 s (bands at 58 k-points) on 16 vCPUs (AMD EPYC).", "PBEsol DFPT Γ-point phonons, permittivity and Born charges with their ground state (14 atoms, 180 k-points, further k-points of its own for the field's response, spin-polarised): 3.5 min on 16 vCPUs (AMD EPYC).", "PBEsol DFPT Γ-point phonons with their ground state (14 atoms, 672 k-points, spin-polarised): 7.9 min on 16 vCPUs (AMD EPYC).", "Together these used 3.4 vCPU-hours."]}}